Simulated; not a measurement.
{"formula": "Zn(HSO4)2", "space_group": "P2_1/c", "property": "Seebeck coefficient against doping and temperature", "of": {"carriers": "electrons"}, "method": {"name": "Boltzmann equation at a constant relaxation time, on HSE06's bands with spin–orbit coupling, as our own script fitted them to its levels and r²SCAN's", "program": "The DFT code and BoltzTraP2 26.3.1", "known_error": "In our only tests with gaps over 1 eV in r²SCAN, on three oxides and TiCoSb, whose gaps reach 2.2 eV, it fell short of all 14 measured coefficients, typically by a third. Our checks add no k-points between the lines that a note describes, so a value can occasionally be off by several times what they show, above all where many bands cross near an edge, as in a supercell."}, "notes": ["Each mass is that of one parabolic band with as many electrons and the same conductivity or Seebeck coefficient.", "The values without an axis are for grains of all orientations side by side. In so low a symmetry the axes are the conductivity's principal ones, which are found anew at each doping and temperature.", "While one sign of carrier conducts, the coefficient depends on how the relaxation time changes with energy, and not on its length. The second set of values has scattering in proportion to the density of states, which in doped crystals missed measurements by more, nearly always falling short, and sometimes had the wrong sign.", "The highest power factor is sought among the dopings of 10¹⁷ to 10²¹ per cm³ that give the coefficient the carriers' own sign, and leave the Fermi level within 0.5 eV of the gap.", "Doping only moves the Fermi level in the static crystal's bands, which is crude at 10²¹ per cm³. Phonon drag and polarons are left out, and whether the crystal can be so doped or so heated isn't calculated.", "The remaining notes are on the crystal's structure and ground state.", "The gap in r²SCAN is typically 20 to 30% too narrow, by our tests."], "structure": {"cell": {"a": 4.888, "b": 8.324, "c": 8.061, "beta": 117.83}, "sites": [["Zn", "2a", 0, 0, 0], ["H", "4e", 0.4257, 0.018, 0.6481], ["S", "4e", 0.3296, 0.6785, 0.2778], ["O", "4e", 0.0664, 0.6278, 0.3027], ["O", "4e", 0.3029, 0.6522, 0.7208], ["O", "4e", 0.3175, 0.5869, 0.1063], ["O", "4e", 0.3737, 0.1469, 0.0585]], "relaxed_in": "r²SCAN", "starting_structure": "a calculated one from the Materials Project"}, "values": {"net_doping_per_cm3": [1e+18, 1e+19, 1e+20, 1e+21], "seebeck_coefficient_microvolt_per_K": {"300 K": [-415, -223, -74, null], "600 K": [-505, -309, -132, null], "900 K": [-558, -362, -176, null]}, "seebeck_coefficient_with_scattering_by_density_of_states_microvolt_per_K": {"300 K": [-371, -182, -49, null], "600 K": [-458, -263, -95, null], "900 K": [-509, -313, -132, null]}, "seebeck_coefficient_by_axis_microvolt_per_K": {"best conducting": {"300 K": [null, null, -74, null], "600 K": [-506, -310, -133, null], "900 K": [-560, -363, -177, null]}, "second": {"300 K": [-415, -224, -74, null], "600 K": [-506, -310, -133, null], "900 K": [-560, -363, -178, null]}, "third": {"300 K": [-414, -222, -73, null], "600 K": [-503, -307, -130, null], "900 K": [-555, -358, -172, null]}}, "conductivity_over_relaxation_time_1e18_per_ohm_m_s": {"300 K": [0.051, 0.51, 5.0, null], "600 K": [0.05, 0.5, 4.9, null], "900 K": [0.049, 0.49, 4.7, null]}, "conductivity_over_relaxation_time_by_axis_1e18_per_ohm_m_s": {"best conducting": {"300 K": [null, null, 5.6, null], "600 K": [0.056, 0.56, 5.5, null], "900 K": [0.055, 0.55, 5.4, null]}, "second": {"300 K": [0.052, 0.52, 5.0, null], "600 K": [0.051, 0.51, 5.0, null], "900 K": [0.05, 0.5, 4.9, null]}, "third": {"300 K": [0.044, 0.44, 4.2, null], "600 K": [0.043, 0.43, 4.1, null], "900 K": [0.041, 0.41, 4.0, null]}}, "fermi_level_above_the_conduction_band_bottom_eV": {"300 K": [-0.06, 0.01, 0.14, null], "600 K": [-0.17, -0.05, 0.12, null], "900 K": [-0.31, -0.13, 0.09, null]}, "conductivity_mass_in_electron_masses": {"300 K": [0.55, 0.55, 0.57, null], "600 K": [0.56, 0.56, 0.58, null], "900 K": [0.58, 0.58, 0.59, null]}, "seebeck_mass_in_electron_masses": {"300 K": [0.54, 0.54, 0.55, null], "600 K": [0.55, 0.55, 0.55, null], "900 K": [0.55, 0.55, 0.56, null]}, "highest_power_factor_over_relaxation_time_1e10_W_per_m_K2_s": {"300 K": 3.1, "600 K": 8.5, "900 K": 15}, "doping_at_that_power_factor_per_cm3": {"300 K": 4e+19, "600 K": 1e+20, "900 K": 2e+20}, "seebeck_coefficient_at_that_power_factor_microvolt_per_K": {"300 K": -131, "600 K": -135, "900 K": -136}, "gap_of_these_bands_eV": 7.12}, "ground_state": {"method": "r²SCAN", "program": "dft", "energy_above_hull_meV_per_atom": 0, "magnetic_order": "none"}, "notes_on_the_results": {"notes": ["The bands are r²SCAN's, corrected by a fit to HSE06's own levels at 37 k-points. Near the edges the fit misses a point that is left out of it by about 5 meV, on average.", "The bands have a gap of 7.12 eV, against a gap of 5.77 eV in r²SCAN with spin–orbit coupling.", "Within 0.3 eV of their bottom, the conduction bands have minima at Γ (one valley).", "The sums count the calculated bands' states within 1.2 eV of the band edges, with BoltzTraP2's limit on the Fermi function's argument (fd._FD_XMAX) set to 60. For the second set, our script finds the mean squared velocity at each energy in bins of 0.005 meV, on up to eight randomly shifted k-meshes.", "BoltzTraP2 interpolated the bands from 431 k-points that symmetry leaves distinct, and misses further points near the edges by about 1 meV. The crystal's lattice planes lie up to 8.3 Å apart, so each k-point near a band edge was put on a line of 16 across the zone, at right angles to those planes. As a check, the sums were repeated with lines of half as many, and with a Fourier series that is smoother from one line to the next, each time with other random shifts. That changes the given tables of Seebeck coefficients and conductivities by 4% or less, with a coefficient's size taken as at least 86 μV/K and at most 500. Any that it changes by over 5%, or doesn't give, is null, as is an axis's coefficient wherever its conductivity is. So is any mass or power factor that rests on one, or itself changes by over 10%, or whose best doping isn't settled.", "A Seebeck coefficient is also null where the Fermi level would lie over 0.5 eV beyond the gap, which wasn't calculated."]}, "run_times": {"this_property": ["r²SCAN+SOC single point with band energies, 4 runs (26 atoms, 36 k-points): from 16 s (bands at 7 k-points) to 55 s (bands at 72 k-points) on 16 vCPUs (AMD EPYC), summing to 2.3 min.", "Gaussian-process model of a hybrid's correction to the bands, 3 runs: 1 to 2 s each on 4 vCPUs (Intel Xeon), summing to 5 s.", "HSE06+SOC single point with band energies, 2 runs (26 atoms, 12 k-points, light settings): 82 s (bands at 18 k-points) and 2.0 min (bands at 12 k-points) on 16 vCPUs.", "r²SCAN+SOC single point with band energies, 3 runs (26 atoms, 36 k-points): from 1.8 min to 2.8 min (both of those: bands at 98 k-points) on 16 vCPUs (Intel Xeon), summing to 6.5 min.", "BoltzTraP2, band interpolation and Boltzmann transport, 3 runs (26 atoms, 12 bands): from 13 s (303 irreducible k-points) to 23 s (431 irreducible k-points) on 4 vCPUs (AMD EPYC), summing to 51 s.", "BoltzTraP2, band interpolation and search for valleys (26 atoms, 12 bands, 142 irreducible k-points): 3 s on 4 vCPUs (AMD EPYC).", "Together these used 3.3 vCPU-hours."]}}